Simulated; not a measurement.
{"formula": "C6H14F4N2O2Zr", "space_group": "P-1", "property": "Bader charges", "method": {"name": "r²SCAN+rVV10, with Bader's analysis of the density", "program": "our DFT code", "known_error": "In our tests on over 100 crystals, our DFT code's and VASP's mean charges of an element differed by 0.01 e in the median, and by about 0.3 e at most, in perchlorates, where our DFT code's match a calculation with all the electrons."}, "notes": ["Sites are numbered by element in the order of the structure's list, and are given only where an element's atoms differ by 0.05 e or more.", "A Bader charge is not an oxidation state: in a salt it's usually smaller, and in an alloy it also counts how the atoms share the space.", "Our own script averages the atoms' charges, and gives any maximum of the density on a bond between two like atoms of a non-metal or metalloid to those atoms.", "The remaining notes are on the crystal's structure and ground state.", "In a crystal of molecules, the gap in r²SCAN+rVV10 was typically 35 to 45% narrower than by G₀W₀ in our tests."], "structure": {"cell": {"a": 8.153, "b": 8.672, "c": 9.556, "alpha": 96.1, "beta": 114.39, "gamma": 117.7}, "sites": [["N", "2i", 0.0547, 0.4051, 0.3616], ["N", "2i", 0.2521, 0.0108, 0.2342], ["H", "2i", 0.0214, 0.165, 0.408], ["H", "2i", 0.0486, 0.547, 0.2035], ["H", "2i", 0.0183, 0.7015, 0.473], ["H", "2i", 0.0155, 0.8497, 0.2858], ["H", "2i", 0.0349, 0.0896, 0.1387], ["H", "2i", 0.2226, 0.8436, 0.6877], ["H", "2i", 0.2629, 0.8617, 0.3902], ["H", "2i", 0.257, 0.0579, 0.4551], ["H", "2i", 0.2503, 0.1848, 0.0985], ["H", "2i", 0.297, 0.6192, 0.5948], ["H", "2i", 0.3019, 0.2736, 0.2988], ["H", "2i", 0.3524, 0.6484, 0.4322], ["H", "2i", 0.3687, 0.4814, 0.521], ["H", "2i", 0.3617, 1.0032, 0.0777], ["Zr", "2i", 0.4454, 0.6464, 0.0964], ["C", "2i", 0.0495, 0.7543, 0.5961], ["C", "2i", 0.0486, 0.5791, 0.779], ["C", "2i", 0.1929, 0.9403, 0.3488], ["C", "2i", 0.2073, 0.148, 0.1891], ["C", "2i", 0.282, 0.5487, 0.484], ["C", "2i", 0.3299, 0.9451, 0.1668], ["O", "2i", 0.2452, 0.6987, 0.8871], ["O", "2i", 0.3687, 0.8258, 0.2037], ["F", "2i", 0.1619, 0.4212, 0.0325], ["F", "2i", 0.3073, 0.13, 0.8897], ["F", "2i", 0.3937, 0.4959, 0.8691], ["F", "2i", 0.413, 0.3067, 0.6643]], "relaxed_in": "r²SCAN+rVV10", "starting_structure": "a measured one from the Crystallography Open Database"}, "values": {"mean_charges_e": {"N": -1.32, "H": 0.08, "Zr": 2.84, "C": 0.7, "O": -1.27, "F": -0.76}, "charges_of_unlike_sites_e": {"H1": 0.07, "H2": 0.14, "H3": 0.04, "H4": 0.08, "H5": 0.07, "H6": 0.08, "H7": 0.05, "H8": 0.1, "H9": 0.1, "H10": 0.04, "H11": 0.04, "H12": 0.08, "H13": 0.08, "H14": 0.16, "C1": 0.33, "C2": 1.49, "C3": 0.29, "C4": 0.32, "C5": 0.31, "C6": 1.47}, "mean_basin_volumes_Å3": {"N": 11.3, "H": 5.6, "Zr": 9.7, "C": 8.1, "O": 14.8, "F": 15.8}}, "ground_state": {"method": "r²SCAN+rVV10", "program": "our DFT code", "energy_above_hull_meV_per_atom": 140, "magnetic_order": "none"}, "notes_on_the_results": {"notes": ["The remaining notes are on the crystal's structure and ground state.", "Its volume ends 7% smaller than in the measured structure from which it began. The calculation leaves out thermal and zero-point expansion."]}, "run_times": {"this_property": ["Our DFT code, r²SCAN+rVV10 single point with Bader charges (58 atoms, 80 k-points): 26 s on 16 vCPUs (AMD EPYC)."]}}